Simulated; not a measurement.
{"formula": "GeSi", "space_group": "F-43m", "property": "a dopant's or impurity's charge states, levels and formation energy", "of": {"defect": "Pt on Si's site"}, "series": ["Guests on Si's site in GeSi (F-43m)", "Pt on Si's site in different crystals"], "results": {"r²SCAN": {"method": {"name": "r²SCAN supercell at one k-point, searched from several starting structures in PBEsol, corrected for its size, and set against HSE06's band edges, with the energies of the states that are stable or nearly so from a larger supercell of 128 atoms at four k-points", "program": "VASP 6.6.1 for the supercells and the alignment of the band edges, and our DFT code for the host's permittivities, gap in HSE06 and competing phases, with our own scripts for the search, the relaxations and the size correction", "known_error": "As it's run here, against 33 measured levels of 4d and 5d metals on a site (21 in Si or Ge), this method was 0.18 eV off on average, or 14% of the gap (35% at worst), and mostly too high, where guessing mid-gap is 26% off. Any that it didn't find in the gap (5) count as at its edge. That passed our mark. The tests of the method as it's run here weren't blind: the calculation, and our rules for which values count, were refined after results on those cases had been seen, though nothing was fitted to them. Formation energies were checked only for 8 interstitial 3d metals in Si, and were 0.43 eV (16%) from measured ones on average, and mostly too low.", "formation_energies": "They are VASP's, all raised by 0.04 eV, which is our DFT code's difference from it on single points at a charge of 0, each with its own elements. That is because VASP's PAW files here are lighter."}, "values": {"host_band_gap_in_HSE06_eV": 1.09, "stable_charges": [1, 0, -1], "transition_levels": [{"charges": "+1/0", "above_valence_band_eV": 0.3, "below_conduction_band_eV": 0.79}, {"charges": "0/-1", "above_valence_band_eV": 0.81, "below_conduction_band_eV": 0.28}], "formation_energy_with_fermi_level_at_valence_band_top_eV": {"+2": 2.15, "+1": 1.81, "0": 2.11, "-1": 2.93, "-2": 4.14}, "formation_energy_with_fermi_level_in_mid_gap_eV": 2.11, "growth_for_these_energies": {"favours_the_defect": "most", "chemical_potentials_from_elements_at_0_K_eV": {"Pt": -1.38, "Si": 0.0}, "in_equilibrium_with": ["the phases into which the crystal would decompose, in its place", "elemental Si", "solid PtSi from the Materials Project"]}, "unpaired_electrons": {"+1": 1, "0": 0, "-1": 1}, "capture_of_a_carrier": {"check_of_the_relaxation_energy": {"method": "r²SCAN in VASP, on its own structures, corrected for each cell's size", "in_the_first_supercell_at_one_k_point_eV": 0.18, "in_128_atoms_with_four_k_points_eV": 0.04, "note": "If the defect's level is nearly degenerate, those four can hide a real Jahn–Teller distortion, and that cell's value may itself be too low."}, "doubt": "In r²SCAN a larger supercell with four k-points makes the relaxation energy 78% lower. If the defect's level is nearly degenerate, those four can hide a real Jahn–Teller distortion, and that cell's value may itself be too low. Neither cell's value is known to be right. This capture's own is the first cell's, so it and the distance, Huang–Rhys factor, barrier and emission that go with it can't be trusted. The zero-phonon line doesn't depend on it.", "charge_before": 1, "captures": "electron", "zero_phonon_line_eV": 0.79, "relaxation_energy_eV": 0.18, "mean_phonon_energy_meV": 25, "huang_rhys_factor": null, "classical_barrier_to_nonradiative_capture_eV": null, "emission_peak_if_radiative_eV": null, "emission_width_at_300_K_eV": null}}, "bader_charges": {"method": "Bader's partition of r²SCAN's density in our DFT code, on VASP's structures and spins, in units of e. They are usually much smaller than formal charges.", "by_the_cell's_charge": {"+1": {"guest": -0.73, "atom_that_it_replaces": 0.35, "nearest_neighbours": [{"element": "Ge", "count": 4, "mean_charge": -0.05, "in_the_perfect_crystal": -0.35}]}, "0": {"guest": -0.79, "atom_that_it_replaces": 0.35, "nearest_neighbours": [{"element": "Ge", "count": 4, "mean_charge": -0.05, "in_the_perfect_crystal": -0.35}]}, "−1": {"guest": -0.87, "atom_that_it_replaces": 0.35, "nearest_neighbours": [{"element": "Ge", "count": 4, "mean_charge": -0.04, "in_the_perfect_crystal": -0.35}]}}}, "second_code": {"method": "Our DFT code repeated the stable states in r²SCAN as single points on VASP's structures and spins, with its own PAW files and its own energies of the elements. It then searched each for a lower electronic state, with the spin free and the atoms held. The structures, the band edges, any change in a larger supercell and any hydrogen-like estimate are taken from the first calculation, so those aren't checked.", "levels_above_valence_band": {"(+1/0)": {"VASP_eV": 0.3, "dft_eV": 0.31, "difference_as_percent_of_the_gap": 0.3}, "(0/−1)": {"VASP_eV": 0.81, "dft_eV": 0.81, "difference_as_percent_of_the_gap": -0.3}}, "formation_energy_from_the_elements_in_mid_gap": {"VASP_eV": 0.69, "dft_eV": 0.73, "difference_as_percent": 6.4}, "search_by_charge": {"+1": "It found no state more than 0.05 eV lower.", "0": "It found no state more than 0.05 eV lower.", "−1": "It found no state more than 0.05 eV lower."}}, "g0w0": {"method": "Our DFT code ran G₀W₀ from r²SCAN, without spin–orbit coupling, on the host's own cell, with a k-mesh of 4×4×4, and on the defect's closed shells, with the supercell's 54 sites and one k-point. A closed shell's quasiparticle gives the level with the atoms held, and our own code corrects that for the cell's size, taking its charge as a point. VASP's energy of the relaxation that follows is added where an electron leaves, and subtracted where one arrives. A level that takes several electrons at once is the mean of its steps. These levels weren't converged in the cell's size or checked against measurements, and a d or f level can depend strongly on the functional from which G₀W₀ starts.", "host's_gap_eV": 1.18, "levels": {"(0/−1)": {"r²SCAN's_level_as_percent_of_HSE06's_gap": 74, "G₀W₀'s_level_above_its_valence_band_eV": 0.83, "as_percent_of_its_gap": 71, "steps": [{"from_charge": 0, "to_charge": -1, "G₀W₀'s_level_with_the_atoms_held_eV": 1.05, "r²SCAN's_relaxation_energy_eV": 0.14, "change_in_a_larger_supercell_eV": -0.07}]}}}}, "HSE06": {"method": {"name": "HSE06 supercell at one k-point, with the atoms relaxed from where r²SCAN left them after a search in PBEsol, and corrected for its size, with r²SCAN's changes of energy in a larger supercell of 128 atoms at four k-points", "program": "Our DFT code, after the semilocal runs in VASP 6.6.1, with our own scripts for the search, the relaxations and the size correction", "known_error": "As it's run here, against 33 measured levels of 4d and 5d metals on a site (21 in Si or Ge), this method was 0.12 eV off on average, or 10% of the gap (32% at worst), and mostly too high, where guessing mid-gap is 26% off. Any that it didn't find in the gap (6) count as at its edge. That passed our mark. The tests of the method as it's run here weren't blind: the calculation, and our rules for which values count, were refined after results on those cases had been seen, though nothing was fitted to them."}, "values": {"host_band_gap_eV": 1.09, "stable_charges": [1, 0, -1], "transition_levels": [{"charges": "+1/0", "above_valence_band_eV": 0.22, "below_conduction_band_eV": 0.87}, {"charges": "0/-1", "above_valence_band_eV": 0.78, "below_conduction_band_eV": 0.31}]}}, "DD-RSH-CAM": {"method": {"name": "DD-RSH-CAM supercell at one k-point, with the atoms relaxed from where r²SCAN left them after a search in PBEsol, and corrected for its size, with r²SCAN's changes of energy in a larger supercell of 128 atoms at four k-points", "program": "Our DFT code, after the semilocal runs in VASP 6.6.1, with our own scripts for the search, the relaxations and the size correction", "known_error": "As it's run here, against 31 measured levels of 4d and 5d metals on a site (21 in Si or Ge), this method was 0.17 eV off on average, or 13% of the gap (32% at worst), and mostly too high, where guessing mid-gap is 25% off. Any that it didn't find in the gap (6) count as at its edge. That passed our mark. It gave no value for 2 more. The tests of the method as it's run here weren't blind: the calculation, and our rules for which values count, were refined after results on those cases had been seen, though nothing was fitted to them."}, "values": {"host_band_gap_eV": 1.01, "stable_charges": [1, 0, -1], "transition_levels": [{"charges": "+1/0", "above_valence_band_eV": 0.22, "below_conduction_band_eV": 0.79}, {"charges": "0/-1", "above_valence_band_eV": 0.78, "below_conduction_band_eV": 0.23}], "capture_of_a_carrier": {"check_of_the_relaxation_energy": {"method": "r²SCAN in VASP, on its own structures, corrected for each cell's size", "in_the_first_supercell_at_one_k_point_eV": 0.13, "in_128_atoms_with_four_k_points_eV": 0.07, "note": "With those four the defect's level is a partly filled band, which can hide a real Jahn–Teller distortion, so that cell's value may itself be too low."}, "doubt": "In r²SCAN a larger supercell with four k-points makes the relaxation energy 46% lower. With those four the defect's level is a partly filled band, which can hide a real Jahn–Teller distortion, so that cell's value may itself be too low. Neither cell's value is known to be right. This capture's own is the first cell's, so it and the distance, Huang–Rhys factor, barrier and emission that go with it can't be trusted. The zero-phonon line doesn't depend on it.", "charge_before": -1, "captures": "hole", "zero_phonon_line_eV": 0.78, "relaxation_energy_eV": 0.12, "mean_phonon_energy_meV": 30, "huang_rhys_factor": null, "classical_barrier_to_nonradiative_capture_eV": null, "emission_peak_if_radiative_eV": null, "emission_width_at_300_K_eV": null}}}}, "formation_energy_from_the_elements_in_mid_gap": {"about": "The guest comes from its element at 0 K, and any atom that it replaces returns to its own, so no compound limits their chemical potentials. The Fermi level is in the middle of HSE06's gap, and each method has its own lowest charge there. The elements have r²SCAN's structures and magnetic orders in each method, but for weak moments and moves worth under 0.05 eV, and any change that r²SCAN found in a larger supercell is added in each. Unless it's noted otherwise, the r²SCAN and rev-vdW-DF2 values are VASP's, shifted by our DFT code's difference from it on single points in r²SCAN. The HSE06 value comes from the same code and supercells as its levels, with no dispersion forces. The rev-vdW-DF2 value comes from single points in VASP on r²SCAN's structures and spins, at each charge within 0.5 eV of the lowest in r²SCAN. HSE06's and rev-vdW-DF2's formation energies haven't been checked against measurements. HSE06's value rests on elemental Pt, and a hybrid is poorly suited to a metal with partly filled d bands.", "r²SCAN": {"program": "VASP, shifted towards our DFT code", "charge": 0, "energy_eV": 0.73}, "HSE06": {"program": "our DFT code", "charge": 0, "energy_eV": 0.74, "by_charge_with_fermi_level_at_valence_band_top_eV": {"+1": 0.51, "0": 0.74, "−1": 1.52}}, "rev-vdW-DF2": {"program": "VASP, shifted towards our DFT code", "charge": 0, "energy_eV": 0.68}, "agreement": {"on_the_sign": "they agree", "spread_eV": 0.06, "spread_as_percent_of_the_mean_size": 8}}, "explaining_quantities": {"about": "These are for the first supercell, and the charges that came out stable, except those whose energy is only an estimate. Each functional relaxes from the last one's structure, and stops once it's predicted to gain under 8 meV more (16 in r²SCAN, after its first step), so distances may be a few hundredths of an Å off its own minimum, or still the last one's. One k-point can split bonds that should be equal, by as much as 6% for a soft centre in a narrow gap, and so a splitting of that size doesn't show a real distortion. A guest's move off its site may be false too. Orbitals are Kohn–Sham ones at the supercell's one k-point, which misses the band edges, and count from that functional's own valence-band top with no correction for the cell's charge, so they aren't transition levels. The nearest atoms needn't all be bonded.", "host_band_edges_on_r²SCAN's_structure_with_the_mean_potentials_aligned": {"r²SCAN": {"valence_band_top_eV": 0.0, "conduction_band_bottom_eV": 0.78}, "HSE06": {"valence_band_top_eV": -0.21, "conduction_band_bottom_eV": 0.89}}, "host_static_permittivity_in_r²SCAN_principal_values": [13.0, 13.0, 13.0], "r²SCAN": {"moments_and_shares": "within VASP's atomic spheres", "nearest_atoms_of_the_replaced_atom_Å": {"Ge": [2.4, 2.4, 2.41, 2.4]}, "by_charge": {"+1": {"no_atom_moved_in_this_functional": true, "nearest_atoms_Å": {"Ge": [2.41, 2.41, 2.43, 2.43]}, "guest_off_its_site_Å": 0.01, "largest_move_of_a_host_atom_Å": 0.1, "the_cell's_moment_μB": 1, "moment_on_the_guest_μB": 0.22, "highest_filled_orbital": {"eV": -0.33, "percent_on_the_guest": 31}, "lowest_empty_orbital": {"eV": 0.11, "percent_on_the_guest": 37}}, "0": {"no_atom_moved_in_this_functional": true, "nearest_atoms_Å": {"Ge": [2.36, 2.37, 2.42, 2.43]}, "guest_off_its_site_Å": 0.2, "largest_move_of_a_host_atom_Å": 0.26, "the_cell's_moment_μB": 0, "highest_filled_orbital": {"eV": -0.23, "percent_on_the_guest": 31}, "lowest_empty_orbital": {"eV": 0.67, "percent_on_the_guest": 34}}, "-1": {"no_atom_moved_in_this_functional": true, "nearest_atoms_Å": {"Ge": [2.36, 2.36, 2.39, 2.4]}, "guest_off_its_site_Å": 0.2, "largest_move_of_a_host_atom_Å": 0.16, "the_cell's_moment_μB": 1, "moment_on_the_guest_μB": 0.23, "highest_filled_orbital": {"eV": 0.48, "percent_on_the_guest": 35}, "lowest_empty_orbital": {"eV": 0.8, "percent_on_the_guest": 36}}}}, "HSE06": {"moments_and_shares": "Hirshfeld's and Voronoi's, in our DFT code", "nearest_atoms_of_the_replaced_atom_Å": {"Ge": [2.4, 2.4, 2.41, 2.4]}, "by_charge": {"+1": {"nearest_atoms_Å": {"Ge": [2.43, 2.44, 2.46, 2.46]}, "guest_off_its_site_Å": 0.04, "largest_move_of_a_host_atom_Å": 0.11, "the_cell's_moment_μB": 1, "moment_on_the_guest_μB": 0.27, "highest_filled_orbital": {"eV": -0.33, "percent_on_the_guest": 20}, "lowest_empty_orbital": {"eV": 0.49, "percent_on_the_guest": 24}}, "0": {"nearest_atoms_Å": {"Ge": [2.38, 2.39, 2.44, 2.45]}, "guest_off_its_site_Å": 0.2, "largest_move_of_a_host_atom_Å": 0.26, "the_cell's_moment_μB": 0, "highest_filled_orbital": {"eV": -0.24, "percent_on_the_guest": 19}, "lowest_empty_orbital": {"eV": 1.05, "percent_on_the_guest": 23}}, "-1": {"nearest_atoms_Å": {"Ge": [2.38, 2.38, 2.41, 2.41]}, "guest_off_its_site_Å": 0.19, "largest_move_of_a_host_atom_Å": 0.15, "the_cell's_moment_μB": 1, "moment_on_the_guest_μB": 0.29, "highest_filled_orbital": {"eV": 0.47, "percent_on_the_guest": 22}, "lowest_empty_orbital": {"eV": 1.18, "percent_on_the_guest": 24}}}}, "DD-RSH-CAM": {"moments_and_shares": "Hirshfeld's and Voronoi's, in our DFT code", "nearest_atoms_of_the_replaced_atom_Å": {"Ge": [2.4, 2.4, 2.41, 2.4]}, "by_charge": {"+1": {"nearest_atoms_Å": {"Ge": [2.43, 2.43, 2.45, 2.45]}, "guest_off_its_site_Å": 0.03, "largest_move_of_a_host_atom_Å": 0.11, "the_cell's_moment_μB": 1, "moment_on_the_guest_μB": 0.26, "highest_filled_orbital": {"eV": -0.31, "percent_on_the_guest": 19}, "lowest_empty_orbital": {"eV": 0.46, "percent_on_the_guest": 23}}, "0": {"nearest_atoms_Å": {"Ge": [2.37, 2.38, 2.44, 2.44]}, "guest_off_its_site_Å": 0.21, "largest_move_of_a_host_atom_Å": 0.27, "the_cell's_moment_μB": 0, "highest_filled_orbital": {"eV": -0.24, "percent_on_the_guest": 17}, "lowest_empty_orbital": {"eV": 1.03, "percent_on_the_guest": 21}}, "-1": {"nearest_atoms_Å": {"Ge": [2.37, 2.37, 2.4, 2.4]}, "guest_off_its_site_Å": 0.19, "largest_move_of_a_host_atom_Å": 0.16, "the_cell's_moment_μB": 1, "moment_on_the_guest_μB": 0.27, "highest_filled_orbital": {"eV": 0.47, "percent_on_the_guest": 21}, "lowest_empty_orbital": {"eV": 1.13, "percent_on_the_guest": 22}}}}}, "structure": {"host": {"relaxed_in": "r²SCAN", "relaxed_by": "our DFT code", "cell": {"a": 5.547}, "sites": [["Ge", "4a", 0, 0, 0], ["Si", "4c", 0.25, 0.25, 0.25]], "starting_structure": "a calculated one from the Materials Project"}, "defect_in_r²SCAN": {"supercell_vectors_Å": [[-8.32, 0.0, 8.32], [0.0, 8.32, 8.32], [-8.32, 8.32, 0.0]], "the_16_nearest_atoms_from_the_guest_by_charge_Å": {"+1": [["Ge", -1.43, -1.3, -1.44], ["Ge", 1.42, -1.32, 1.44], ["Ge", 1.39, 1.4, -1.42], ["Ge", -1.41, 1.4, 1.4], ["Si", -2.76, -2.74, 0.01], ["Si", 2.76, -2.74, 0.0], ["Si", 0.01, -2.74, -2.77], ["Si", -0.01, -2.74, 2.77], ["Si", 2.77, 2.76, 0.02], ["Si", 0.02, 2.77, 2.79], ["Si", -2.78, 2.77, -0.02], ["Si", -0.03, 2.78, -2.79], ["Si", 2.78, -0.04, -2.79], ["Si", -2.79, -0.04, 2.79], ["Si", 2.8, 0.02, 2.81], ["Si", -2.81, 0.03, -2.81]], "0": [["Ge", -1.51, -0.99, -1.53], ["Ge", 1.49, -1.05, 1.51], ["Ge", 1.31, 1.51, -1.37], ["Ge", -1.36, 1.51, 1.33], ["Si", -2.77, -2.5, -0.06], ["Si", 2.76, -2.52, 0.05], ["Si", -0.06, -2.51, -2.78], ["Si", 0.05, -2.52, 2.78], ["Si", 2.76, 0.14, -2.78], ["Si", -2.78, 0.14, 2.76], ["Si", 2.74, 2.92, -0.01], ["Si", -0.01, 2.92, 2.75], ["Si", -2.78, 2.93, -0.02], ["Si", -0.02, 2.93, -2.78], ["Si", 2.85, 0.25, 2.86], ["Si", -2.9, 0.26, -2.9]], "-1": [["Ge", -1.47, -1.08, -1.49], ["Ge", 1.46, -1.12, 1.48], ["Ge", -1.3, 1.55, 1.28], ["Ge", 1.26, 1.55, -1.31], ["Si", 2.76, -2.55, 0.05], ["Si", -2.78, -2.54, -0.07], ["Si", 0.05, -2.55, 2.77], ["Si", -0.07, -2.55, -2.79], ["Si", 2.71, 0.17, -2.74], ["Si", -2.74, 0.17, 2.72], ["Si", 2.82, 0.21, 2.82], ["Si", 2.73, 2.95, -0.01], ["Si", -2.84, 0.22, -2.84], ["Si", -0.01, 2.95, 2.74], ["Si", -2.76, 2.95, -0.01], ["Si", -0.01, 2.95, -2.77]]}}}, "notes": {"on all the methods": ["Charges from +2 to −2 were calculated, in a supercell of 54 atoms whose images lie 11.8 Å apart. There, at one mean-value k-point, away from Γ, VASP relaxed 47 defect structures with PBEsol, and then, with r²SCAN, the best at each charge that the defect held. A relaxation stops, often at its first step in the second functional, once it is predicted to gain under 4 meV more in the first or 8 meV in the second (16 after its first step), and that gain is counted. One that runs out of steps may have up to 50 meV left. The size correction (after Kumagai and Oba) uses a static permittivity of 13.0. Of the structures in PBEsol, 28 began from random distortions, at charges of +2, +1, 0, −1 and −2. Where PBEsol left other forms near the best there, the lowest few were relaxed in r²SCAN too. That stage found no clearly lower state that is counted.", "An electron that might trap itself beside it wasn't sought.", "Only the nearest neighbours are listed, so longer bonds may be left out.", "Every value leaves out spin–orbit coupling, which in r²SCAN narrows the host's gap by 0.06 eV (7%). It is strong in the 5d shell of Pt, so any level or spin that involves that shell is less sure.", "The host was relaxed with its symmetry kept. On a coarser k-mesh that both codes took, VASP's gap with the supercell's PAW files differs from our DFT code's in HSE06 by +0.009 eV (+0.9%), and in DD-RSH-CAM by +0.058 eV (+5.8%). The conduction-band bottom is set by our DFT code's gap, so depths below it from VASP's cells would change by as much against VASP's own.", "DD-RSH-CAM's share of exact exchange comes from the electronic permittivity in r²SCAN, and wasn't made self-consistent. Fitted to the screening in the random-phase approximation on r²SCAN's bands, its inverse range is 1.22 Å⁻¹.", "The search can still miss a lower structure. In 91 settled defects of a random sample, twelve further random starting structures at each charge that they held lowered the least energy at some Fermi level by over 0.1 eV in 11, in r²SCAN's first supercell. The median of those falls was 0.4 eV (17% of the gap), and the largest 1.9 eV. Counting unstable charges too, 27 of 424 states fell by over 0.1 eV. This record's values include no such further random structures.", "To scale any error here, 0.1 eV is 9.1% of this crystal's gap in HSE06. The tests and other runs of ours that the methods' notes cite mostly used earlier builds of the programs."], "on r²SCAN": ["Aligned by the mean electrostatic potential, HSE06's valence-band top lies 0.21 eV below r²SCAN's, and its conduction-band bottom 0.11 eV above r²SCAN's, whose gap is 0.78 eV with the supercell's settings. Unless it is said below, a deep level stays put while those edges move, so its depth changes by that edge's shift.", "With r²SCAN, VASP also relaxed the states that are stable or nearly so in a larger supercell, of 128 atoms whose images lie 15.7 Å apart, and corrected them likewise. That changed their energies by +0.17 eV at +1, +0.40 eV at 0, +0.33 eV at −1 and +0.31 eV at −2. In that cell they and the perfect crystal were last relaxed with four k-points in place of one, which by itself changed their energies by up to 0.17 eV. The results include those changes, while the structures and the relaxation that follows a capture are the first cell's. Any other charge takes the change of the nearest one that was repeated. Counting from the valence-band top, the first cell alone gave (+1/0) at 0.07 eV; (0/−1) at 0.89 eV. A still larger cell might move (+1/0) and the formation energy by up to as much again, either way.", "At a charge of 0, it has 4 Ge at 2.36 to 2.43 Å, where Si had 4 Ge at 2.40 Å. At a charge of −1, with one unpaired electron and 39% of the atoms' spin on one Pt, it has 4 Ge at 2.36 to 2.40 Å, where Si had 4 Ge at 2.40 Å. At a charge of +1, with one unpaired electron and 54% of the atoms' spin on one Pt and one Ge, it has 4 Ge at 2.41 to 2.43 Å, where Si had 4 Ge at 2.40 Å.", "These energies put the crystal 14 meV per atom above its competing phases of other formulas, which is within the functional's error, so it is taken as level with them, which narrows the chemical potentials' range or fixes them.", "At a charge of +1 the defect can capture an electron from the conduction-band bottom, which frees 0.79 eV. The atoms then move, by 4.1 amu^½ Å in mass-weighted distance, and give 0.18 eV to phonons. By the forces that set off that motion, the phonons' mean energy is 25 meV. Any error in HSE06's gap passes into these energies. This isn't the light of a transition within Pt's own d or f shells, which wasn't calculated. In our tests of an earlier version of this method in GaN, emission peaks were 0.15 to 0.9 eV too low, or 4 to 26% of its gap. In r²SCAN a larger supercell with four k-points makes the relaxation energy 78% lower. If the defect's level is nearly degenerate, those four can hide a real Jahn–Teller distortion, and that cell's value may itself be too low. Neither cell's value is known to be right. This capture's own is the first cell's, so it and the distance, Huang–Rhys factor, barrier and emission that go with it can't be trusted. The zero-phonon line doesn't depend on it.", "Where Pt has a partly filled d or f shell, its levels are less sure, since r²SCAN misplaces such a shell.", "The chemical potentials rest on energies at 0 K in r²SCAN, by our DFT code, of the elements, the host and any competing phases, each relaxed within its symmetry and searched for lower magnetic states in small cells. Those phases were picked from lists of known and predicted crystals by earlier calculations and learned potentials' estimates, so one may have been missed. Unmeasured cells that seem to be only the host with a little of the guest weren't counted."], "on HSE06": ["Our DFT code then relaxed the perfect cell and six of the defect's structures in HSE06, on the same lattice. The perfect cell's atoms hardly moved. The valence-band top is the perfect cell's highest level, moved by HSE06's step from its k-point to the true top, and the gap of 1.1 eV is HSE06's by our DFT code.", "At each structure's end our DFT code searched for a lower electronic state, with the net spin free. The atoms were held in that search, so it can miss a state that is lower only once they have moved. For the states that count it found none more than 0.03 eV lower.", "With r²SCAN, VASP also relaxed the states that are stable or nearly so in a larger supercell, of 128 atoms whose images lie 15.7 Å apart, and corrected them likewise. That changed their energies by +0.17 eV at +1, +0.40 eV at 0, +0.33 eV at −1 and +0.31 eV at −2. In that cell they and the perfect crystal were last relaxed with four k-points in place of one, which by itself changed their energies by up to 0.17 eV. HSE06 wasn't run in that cell, and its energies at those charges are given the same changes. A still larger cell might move a level by up to as much again, either way. Any other charge takes the change of the nearest one that was repeated.", "As the Fermi level rises through the gap, the defect's charge goes from +1 to 0, then −1. (+1/0) lies 0.22 eV above the valence-band top and 0.87 eV below the conduction-band bottom. (0/−1) lies 0.78 eV above the valence-band top and 0.31 eV below the conduction-band bottom.", "Counting from the valence-band top, the study from r²SCAN's energies, in the same gap, has (+1/0) at 0.30 eV; (0/−1) at 0.81 eV.", "At a charge of 0, it has 4 Ge at 2.38 to 2.45 Å, where Si had 4 Ge at 2.40 Å. At a charge of +1, with one unpaired electron and 56% of the atoms' spin on one Pt and two Ge, it has 4 Ge at 2.43 to 2.46 Å, where Si had 4 Ge at 2.40 Å. At a charge of −1, with one unpaired electron, it has 4 Ge at 2.38 to 2.41 Å, where Si had 4 Ge at 2.40 Å.", "The defect's own relaxation in HSE06 gained 0.01 eV at +2, 0.02 eV at +1, 0.01 eV at 0, 0.01 eV at −1 and 0.01 eV at −2.", "At a charge of −1 the defect can capture a hole from the valence-band top, which frees 0.78 eV. The atoms then move, by 2.1 amu^½ Å in mass-weighted distance, and give 0.12 eV to phonons. By the forces that set off that motion, the phonons' mean energy is 30 meV. Any error in HSE06's gap passes into these energies. This isn't the light of a transition within Pt's own d or f shells, which wasn't calculated. This hybrid's light, as it's calculated here, wasn't checked against measurement. In r²SCAN a larger supercell with four k-points makes the relaxation energy 46% lower. With those four the defect's level is a partly filled band, which can hide a real Jahn–Teller distortion, so that cell's value may itself be too low. Neither cell's value is known to be right. This capture's own is the first cell's, so it and the distance, Huang–Rhys factor, barrier and emission that go with it can't be trusted. The zero-phonon line doesn't depend on it.", "Where Pt has a partly filled d or f shell, its levels are less sure, since its starting structures and spins come from semilocal functionals, and a hybrid too can misplace such a shell."], "on DD-RSH-CAM": ["Our DFT code then relaxed the perfect cell and six of the defect's structures in DD-RSH-CAM, on the same lattice. The perfect cell's atoms hardly moved. The valence-band top is the perfect cell's highest level, moved by DD-RSH-CAM's step from its k-point to the true top, and the gap of 1.0 eV is DD-RSH-CAM's by our DFT code. DD-RSH-CAM's share of exact exchange falls from 100% at short range to 8% at long range, which is the inverse of the crystal's electronic permittivity, and is half way between at 0.4 Å.", "At each structure's end our DFT code searched for a lower electronic state, with the net spin free. The atoms were held in that search, so it can miss a state that is lower only once they have moved. For the states that count it found none more than 0.03 eV lower.", "With r²SCAN, VASP also relaxed the states that are stable or nearly so in a larger supercell, of 128 atoms whose images lie 15.7 Å apart, and corrected them likewise. That changed their energies by +0.17 eV at +1, +0.40 eV at 0, +0.33 eV at −1 and +0.31 eV at −2. In that cell they and the perfect crystal were last relaxed with four k-points in place of one, which by itself changed their energies by up to 0.17 eV. DD-RSH-CAM wasn't run in that cell, and its energies at those charges are given the same changes. A still larger cell might move a level by up to as much again, either way. Any other charge takes the change of the nearest one that was repeated.", "As the Fermi level rises through the gap, the defect's charge goes from +1 to 0, then −1. (+1/0) lies 0.22 eV above the valence-band top and 0.79 eV below the conduction-band bottom. (0/−1) lies 0.78 eV above the valence-band top and 0.23 eV below the conduction-band bottom.", "Counting from the valence-band top, the study from r²SCAN's energies, in HSE06's gap of 1.1 eV, has (+1/0) at 0.30 eV; (0/−1) at 0.81 eV. That puts (+1/0) 0.79 eV and (0/−1) 0.28 eV below HSE06's conduction-band bottom.", "At a charge of 0, it has 4 Ge at 2.37 to 2.44 Å, where Si had 4 Ge at 2.40 Å. At a charge of +1, with one unpaired electron and 55% of the atoms' spin on one Pt and two Ge, it has 4 Ge at 2.43 to 2.45 Å, where Si had 4 Ge at 2.40 Å. At a charge of −1, with one unpaired electron, it has 4 Ge at 2.37 to 2.40 Å, where Si had 4 Ge at 2.40 Å.", "The defect's own relaxation in DD-RSH-CAM gained 0.01 eV at +2, 0.01 eV at +1, 0.01 eV at 0, 0.00 eV at −1 and 0.00 eV at −2.", "At a charge of −1 the defect can capture a hole from the valence-band top, which frees 0.78 eV. The atoms then move, by 2.2 amu^½ Å in mass-weighted distance, and give 0.12 eV to phonons. By the forces that set off that motion, the phonons' mean energy is 30 meV. Any error in DD-RSH-CAM's gap passes into these energies. This isn't the light of a transition within Pt's own d or f shells, which wasn't calculated. This hybrid's light, as it's calculated here, wasn't checked against measurement. In r²SCAN a larger supercell with four k-points makes the relaxation energy 46% lower. With those four the defect's level is a partly filled band, which can hide a real Jahn–Teller distortion, so that cell's value may itself be too low. Neither cell's value is known to be right. This capture's own is the first cell's, so it and the distance, Huang–Rhys factor, barrier and emission that go with it can't be trusted. The zero-phonon line doesn't depend on it.", "Where Pt has a partly filled d or f shell, its levels are less sure, since its starting structures and spins come from semilocal functionals, and a hybrid too can misplace such a shell."]}, "run_times": ["HSE06 single point, with a search for lower states, in our DFT code, 2 runs (54 atoms): 12 to 14 s each on one H200.", "HSE06 relaxation, with a search for lower states, in our DFT code, 7 runs (54 atoms): 13 to 35 s each on one H200.", "HSE06 band edges of the host in our DFT code (2 atoms): 5 s on 16 vCPUs (AMD EPYC).", "DD-RSH-CAM single point, with a search for lower states, in our DFT code (54 atoms): 16 s on one H200.", "DD-RSH-CAM relaxation, with a search for lower states, in our DFT code, 3 runs (54 atoms): 13 to 35 s each on one H100.", "DD-RSH-CAM band edges of the host in our DFT code (2 atoms): 7 s on 16 vCPUs (AMD EPYC).", "DD-RSH-CAM relaxation, with a search for lower states, in our DFT code, 4 runs (54 atoms): 19 to 53 s each on one H200.", "DD-RSH-CAM single point, with a search for lower states, in our DFT code (54 atoms): 11 s on one H100.", "HSE06 single point of a reference in our DFT code, 2 runs (1 to 2 atoms): 7 to 9 s each on 8 vCPUs (AMD EPYC).", "r²SCAN single point, with a search for lower states, in our DFT code, 4 runs (54 atoms): 46 to 112 s each on 8 vCPUs (AMD EPYC).", "r²SCAN single point of a reference in our DFT code, 2 runs (1 to 2 atoms): 2 to 3 s each on 8 vCPUs (AMD EPYC).", "G₀W₀ of the host in our DFT code (2 atoms): 24 s on 16 vCPUs (Intel Xeon).", "G₀W₀ of a doped supercell in our DFT code (54 atoms): 70 s on 16 vCPUs (Intel Xeon)."]}